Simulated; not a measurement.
{"property": "adsorption energy", "adsorbate": "SiMe2Cl2", "adsorbate_name": "dichlorodimethylsilane", "adsorbate_formula": "C2H6Cl2Si", "surface": "bare monoclinic HfO₂(-111)", "series": ["Adsorption of the methylchlorosilanes on bare monoclinic HfO₂(-111), changing the number of Cl", "Adsorption of SiMe2Cl2 on bare oxides, changing the oxide", "Adsorption of SiMe2Cl2 on monoclinic HfO₂(-111), changing how the surface is ended"], "definition": "The energy of the slab with one adsorbate, less those of the relaxed clean slab and the free adsorbate, so that a negative one means binding. It has no zero-point, thermal or spin–orbit term.", "method": "Plane-wave PAW DFT, with a dipole correction and Gaussian smearing of 0.01 eV, extrapolated to none. r²SCAN+rVV10 relaxed the slabs at a cutoff of 570 eV with the Γ point. rev-vdW-DF2, RPBE-D3, HSE06-D3 and ωB97M-V are self-consistent single points on those structures, at 510 eV (570 for ωB97M-V). D3 is the dftd3 library's, with zero damping for RPBE and Becke–Johnson damping for HSE06. The free adsorbate is in a box, at Γ, relaxed from a conformer that the learned potential OrbMol chose. The DFT code's cutoffs are the middle of a smooth edge, and its single points have its search for lower electronic states. The slab's runs have no spin, and that with the adsorbate was tested for a magnetic state.", "slab": "The slab was cut from the bulk crystal, with 3 trilayers, of which the lowest is held. Its back is bare and relaxed. Its cell has 72 O and 36 Hf, and one adsorbate on one side, which is 0.76 per nm².", "search": "The learned potential PET-MAD with D3 and another learned potential proposed poses from 240 starts and 48 further moves. DFT took a few steps in 13 trials, and went on to relax 10. The search was for the whole molecule, and didn't look for its reactions, whose products may lie much lower. Starts were put in contact, so a barrier may lie between the gas and a structure here.", "known_errors": "Against 25 measured energies of small molecules on bare MgO, TiO₂ and ZnO, r²SCAN+rVV10 passed our check. It missed them by 0.12 eV on average (20% of their mean), always binding too strongly, and changes between like cases by 0.08 eV (23%). The other methods' errors in the energies were 9% in rev-vdW-DF2, 17% in RPBE-D3, 24% in HSE06-D3 and 19% in ωB97M-V. None of those adsorbates had Cl or Si, so this case counts as unchecked. In 76 adsorptions of molecules on silicon and, less often, its oxide and nitride, mostly weak ones, the mean differences from our values corrected to CCSD(T) were 8% (0.05 eV) for r²SCAN+rVV10, 10% for rev-vdW-DF2, 12% for ωB97M-V, 15% for RPBE-D3 and 17% for HSE06-D3. In 70 random cases, two searches that were at least as thorough as this one differed by over 0.05 eV in five (by up to 1.2 eV, or about 50%), and in a sixth only one of them found a minimum with the molecule whole. So a lower structure is missed in a few per cent or more. In 25 cases, 1.3 to 2 times the area moved the energy by 0.02 eV on average (1%), and 0.19 at most. In 27 cases on nine crystalline faces, a slab half as thick again moved it by 0.01 eV on average (1%) and 0.08 at most, but on rutile TiO₂(110) the thickness moved it by up to 0.3 eV (12%).", "adsorption_energy_eV": {"r²SCAN+rVV10": -0.9, "rev-vdW-DF2": -0.68, "RPBE-D3": -0.61, "HSE06-D3": -1.02, "ωB97M-V": -0.97}, "agreement": "The 5 functionals agree on the sign. They span 0.41 eV, or 46% of r²SCAN+rVV10's value.", "lower_product_from_another_start": {"about": "So in r²SCAN+rVV10 the whole adsorbate is at best metastable. The barrier to this wasn't calculated and may be high, and other products may lie lower.", "binding": "It is split into C2H6ClSi (bonded to the surface's Hf and O) and Cl (bonded to the surface's Hf). Within the adsorbate 1 Si–Cl bond opened.", "energy_from_the_same_zero_eV": {"r²SCAN+rVV10": -2.85, "rev-vdW-DF2": -2.41, "RPBE-D3": -2.13, "HSE06-D3": -3.01, "ωB97M-V": -3.04}}, "log10_of_the_desorption_rate_per_s": {"about": "Only an estimate, which takes the binding energy for the barrier. Its prefactor of 1e16 per second is assumed, and could be off by two or three powers of ten. Each 0.1 eV of error in the energy is about another, and r²SCAN+rVV10 mostly binds too strongly, so the true rate is probably higher, and may lie outside the range. A reaction may come first.", "150 °C": {"r²SCAN+rVV10": 5, "range_over_the_functionals": [4, 9]}, "300 °C": {"r²SCAN+rVV10": 8, "range_over_the_functionals": [7, 11]}}, "in_r²SCAN+rVV10": {"geometry": {"about": "A bond here is a distance within 0.4 Å of the sum of two covalent radii, or 0.3 Å with H.", "binding": "2 of its Cl are each bonded to 1 Hf of the surface.", "bonds_to_the_surface": {"adsorbate Cl (which had bonds to 1 Si) to surface Hf (which had bonds to 6 O)": {"ang": [2.94, 3.0], "bond_index_ICOBI": [0.21, 0.17]}}, "height_of_its_lowest_Cl_over_the_outermost_O_ang": 1.47, "its_most_changed_bonds_free_and_adsorbed_ang": {"Si–Cl": [[2.059, 2.087], [2.058, 2.075]]}, "largest_move_in_the_slab_but_for_H_ang": {"O": 0.14}, "shortest_distance_to_its_periodic_images_ang": 8.14}, "parts_of_the_energy_eV": {"straining_the_slab": 0.1, "straining_the_adsorbate": 0.09, "joining_the_two_in_those_shapes": -1.09}, "rVV10's_term_within_the_whole_eV": -0.47, "bader_charges_e": {"net_on_the_adsorbate's_atoms": 0.04, "at_its_closest_bonds_before_and_after": {"adsorbate Cl (which had bonds to 1 Si)": [-0.79, -0.78], "surface Hf (which had bonds to 6 O)": [2.69, 2.69]}}, "dipole_of_the_free_adsorbate_debye": 2.35, "shift_of_the_vacuum_level_on_adsorption_eV": -0.92, "structure": {"about": "In Å, from the slab's nearest atom, with z along the outward normal.", "cell_ang": [[11.87, 0.0, 0.0], [-4.945, 11.033, 0.0], [0.0, 0.0, 30.0]], "adsorbate": ["Si -3.08 -0.90 2.45", "C -3.50 -0.89 4.25", "H -3.91 -1.86 4.54", "H -2.60 -0.71 4.85", "H -4.23 -0.12 4.48", "C -1.85 -2.20 1.99", "H -1.28 -2.50 2.88", "H -1.14 -1.81 1.25", "H -2.37 -3.10 1.63", "Cl -2.40 1.00 1.98", "Cl -4.90 -1.12 1.47"], "nearest_atoms_of_the_slab": ["O 0.00 0.00 0.00", "O -2.67 -1.01 -0.63", "O -0.12 -2.48 -1.14", "O -3.35 -4.58 -0.44", "Hf -2.14 -3.05 -1.18", "Hf -4.61 -0.58 -1.41", "Hf -1.53 0.89 -0.88", "O -6.57 -1.13 -1.09", "O -2.69 2.81 -0.48", "O -6.30 -3.64 -0.01", "O -0.92 -4.80 -0.96", "O -5.74 1.19 -1.10", "Hf 1.06 -0.80 -1.45", "O -4.20 -2.59 -1.94"]}}, "orbital_levels_from_the_vacuum_eV": {"about": "A thin slab's edges differ from a thick crystal's, and may be those of either face. An empty level within 1.2 eV of the vacuum is left out.", "r²SCAN+rVV10": {"clean_slab_over_the_whole_zone": {"highest_filled": -6.84, "lowest_empty": -2.36}, "free_adsorbate": {"highest_filled": -7.6}, "clean_slab_on_the_mesh": {"highest_filled": -6.86, "lowest_empty": -2.3}, "with_the_adsorbate_on_the_mesh": {"highest_filled": -5.95, "lowest_empty": -1.39, "shares_of_those_on_the_adsorbate": [0.0, 0.01]}}, "HSE06": {"clean_slab_over_the_whole_zone": {"highest_filled": -7.52, "lowest_empty": -1.91}, "free_adsorbate": {"highest_filled": -8.25}, "with_the_adsorbate_on_the_mesh": {"highest_filled": -6.64, "shares_of_those_on_the_adsorbate": [0.0]}}}, "runs_below": "They are those on the slab with its adsorbate, and any that ran out of memory. The references' had like inputs, and are left out with their warnings. The first steps were stopped after six on purpose, which the DFT code can call a failure.", "run_times": ["relaxations with a learned potential, and not DFT (119 atoms): 23 s on one shared H100.", "search for poses with the learned potential PET-MAD-S 1.6.0 and D3 (119 atoms): 1,492 s on 16 vCPUs (Intel Xeon).", "r²SCAN+rVV10 first steps from several poses in the DFT code, 4 runs (119 atoms): 556 to 843 s each on 8 vCPUs (AMD EPYC, Intel Xeon).", "r²SCAN+rVV10 relaxation, 10 runs (119 atoms): 61 to 945 s each on 8 vCPUs (AMD EPYC, Intel Xeon).", "run in the DFT code that needed more memory, 5 runs: 357 to 1,785 s each on 8 vCPUs (AMD EPYC, Intel Xeon).", "r²SCAN+rVV10 single point, 3 runs (119 atoms): 147 to 276 s each on 16 vCPUs (AMD EPYC).", "rev-vdW-DF2 and RPBE single points, 2 runs (119 atoms): 87 to 152 s each on 8 vCPUs (AMD EPYC, Intel Xeon).", "HSE06 single point, 2 runs (119 atoms): 1,594 to 2,933 s each on 8 vCPUs (Intel Xeon).", "ωB97M-V single point, 2 runs (119 atoms): 1,580 to 2,158 s each on 16 vCPUs (AMD EPYC)."]}